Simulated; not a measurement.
{"formula": "Cu2InAlTe4", "space_group": "I-4", "property": "point defect", "of": {"defect": "Cu on In's site"}, "method": {"name": "r²SCAN+rVV10 supercell at one k-point, searched from several starting structures in PBEsol, corrected for its size, and set against HSE06's band edges", "program": "VASP 6.6.1, with our DFT code for the band edges and the permittivity, and pydefect 0.10.1 for the correction", "known_error": "This sort of defect wasn't checked systematically, but donors' levels deeper than 0.1 eV were 0.4 eV from measured ones on average, and anion vacancies' 0.6 eV; formation energies were 0.5 eV off for Schottky and Frenkel pairs, nearly all in halides, and a like calculation of neutral oxygen vacancies was 0.8 eV off."}, "notes": ["Charges from +2 to −4 were calculated, in a supercell of 48 atoms whose images lie 11.4 Å apart. There, at one mean-value k-point, away from Γ, VASP relaxed 22 defect structures with PBEsol, and then, with r²SCAN+rVV10, the best at each charge that the defect held. A relaxation stops, often at its first step in the second functional, once it is predicted to gain under 4 meV more in the first or 8 meV in the second, and that gain is counted. One that runs out of steps may have up to 50 meV left. The size correction (after Kumagai and Oba) uses a static permittivity of 11.6 to 11.9 by axis.", "Where Cu has a partly filled d or f shell, its levels are less sure, since r²SCAN misplaces such a shell.", "The remaining notes are on the crystal's structure and ground state.", "r²SCAN+rVV10 puts Cu's and Ag's filled d levels too high, so such a compound's gap is typically 0.6 to 1.1 eV too narrow, and can close.", "With spin–orbit coupling a gap in r²SCAN+rVV10 is usually too narrow, so it needn't be nearer the real one than the gap without."], "caution": "Some of these results are doubtful; see the notes after them.", "values": {"host_band_gap_eV": 1.55, "stable_charges": [0, -1, -2], "transition_levels": [{"charges": "0/-1", "above_valence_band_eV": 0.15, "below_conduction_band_eV": 1.4, "kind": "probably a shallow acceptor"}, {"charges": "-1/-2", "above_valence_band_eV": 0.5, "below_conduction_band_eV": 1.05}], "formation_energy_with_fermi_level_at_valence_band_top_eV": {"0": 0.99, "-1": 1.14, "-2": 1.64}, "formation_energy_with_fermi_level_in_mid_gap_eV": 0.09, "growth_for_these_energies": {"favours_the_defect": "most", "chemical_potentials_from_elements_at_0_K_eV": {"Cu": -0.13, "In": -1.18}, "in_equilibrium_with": ["solid CuAlTe₂ from the Materials Project", "solid CuTe from the Materials Project"]}, "opposite_growth": {"chemical_potentials_from_elements_at_0_K_eV": {"Cu": -0.03, "In": -0.45}, "in_equilibrium_with": ["solid CuAlTe₂ from the Materials Project", "solid InTe (structure by analogy)"], "adds_to_formation_energy_eV": 0.63}, "unpaired_electrons": {"0": 0, "-1": 1, "-2": 0}}, "structure": {"cell": {"a": 6.106, "c": 12.182}, "sites": [["Cu", "2a", 0, 0, 0], ["Cu", "2c", 0, 0.5, 0.25], ["In", "2b", 0, 0, 0.5], ["Al", "2d", 0, 0.5, 0.75], ["Te", "8g", 0.2286, 0.2372, 0.1303]], "relaxed_in": "r²SCAN+rVV10", "starting_structure": "a calculated one, made by putting other elements into a structure from the Materials Project or the Crystallography Open Database and relaxing it with the learned potential PET-OMat"}, "ground_state": {"method": "r²SCAN+rVV10", "program": "our DFT code", "energy_above_hull_meV_per_atom": 2, "magnetic_order": "none"}, "notes_on_the_results": {"notes": ["Aligned by the mean electrostatic potential, HSE06's valence-band top lies 0.43 eV below r²SCAN+rVV10's, and its conduction-band bottom 0.13 eV above r²SCAN+rVV10's, whose gap is 0.99 eV with the supercell's settings. These values leave out spin–orbit coupling, which narrows the ground state's gap by 0.18 eV. Unless it is said below, a deep level stays put while those edges move, so its depth changes by that edge's shift.", "At a charge of 0 and −1 the hole has a wide orbital made of the band's own states, so that hole's energy is counted from the valence-band top, and moves with it from r²SCAN to HSE06.", "At a charge of −2, it has 4 Te at 2.58 Å, where In had 4 Te at 2.80 Å. At a charge of −1, with one unpaired electron and 40% of the atoms' spin on three Cu and two Te, it has 4 Te at 2.59 Å, where In had 4 Te at 2.80 Å. At a charge of 0, it has 4 Te at 2.57 to 2.59 Å, where In had 4 Te at 2.80 Å.", "These energies put the crystal 2 meV per atom above its competing phases of other formulas, which is within the functional's error, so it is taken as level with them, which narrows the chemical potentials' range or fixes them.", "The following capture's numbers are only for information, and aren't settled, since a carrier has a wide orbital, which so small a cell confines. At a charge of −1 the defect can capture an electron from the conduction-band bottom, which frees 1.05 eV. The atoms then move, by 0.8 amu^½ Å in mass-weighted distance, and give 0.05 eV to phonons, so the emission peaks at 1.00 eV. Of that relaxation, 0.03 eV is the correction for the cell's size, mostly for the ions' polarisation beyond it. The motion and its forces are only those within the cell. They relax too little within the cell for the phonons' energy to be told from noise, but by a classical estimate the band is 0.12 eV wide at half its height at 300 K. As it came, that energy is 26 meV, for a Huang–Rhys factor of 2.0, which is only for information. The two states' parabolas cross 4.9 eV up, which is the classical barrier to capture without light. Any error in HSE06's gap passes into these energies.", "With the Fermi level at the valence-band top, the formation energy is 1.62 eV at a charge of +2, 1.16 eV at +1 and 6.08 eV at −4. By these runs those charges are never stable, and in a larger cell the defect may not keep them.", "With the Fermi level less than 0.73 eV below the conduction-band bottom its energy is below zero, so it would form until it had pushed the Fermi level back.", "The level (0/−1) is probably shallow, since nearly all of its depth is the correction for the cell's size. Only the nearest neighbours are listed, so longer bonds may be left out."]}, "run_times": {"this_property": ["Our DFT code, r²SCAN single point, 2 runs (8 atoms): 8 s (4×4×4 k-mesh) and 15 s (200 k-points) on 4 vCPUs (AMD EPYC).", "Our DFT code, r²SCAN single point with band energies, 3 runs (8 atoms): from 12 s (4×4×4 k-mesh, bands at 23 k-points) to 22 s (4×4×4 k-mesh, bands at 62 k-points) on 4 vCPUs (AMD EPYC), summing to 46 s.", "Our DFT code, HSE06 single point with band energies (8 atoms, 75 k-points, bands at 2 k-points): 67 s on 16 vCPUs (AMD EPYC).", "Our DFT code, r²SCAN DFPT Γ-point phonons, permittivity and Born charges with their ground state (8 atoms, 5×5×5 k-mesh, 7×7×7 k-mesh for the density and further k-points of its own for the field's response): 89 s on 16 vCPUs (AMD EPYC).", "pydefect, finite-size charge corrections, 25 runs: 2 to 3 s each on 4 vCPUs, summing to 57 s.", "Its runs, timed or not, include those on the perfect crystal, and any on an element, but not those behind its hull of competing phases."]}}